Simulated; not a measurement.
{"formula": "Ba2SrMgO", "space_group": "P4/mmm", "property": "electric field gradients and quadrupole couplings", "method": {"name": "r²SCAN+rVV10", "program": "dft", "known_error": "In our tests on 74 crystals, none a known magnet or with a U, 83 quadrupole couplings lay typically 10% from the measured ones, but small ones can be far off, and in four salts with nearly degenerate d orbitals Fe's Mössbauer splittings were mostly 1.6 to 3 times too large."}, "notes": ["The gradients are for atoms at rest. Vzz is the tensor's principal value of largest size. A coupling is the size of eQVzz/h, for the isotope's tabulated quadrupole moment Q (Stone, IAEA, INDC(NDS)-0833, 2021).", "The gradients are those of the magnetic state, whose order, uneven filling of the orbitals or slight distortion can give a site a gradient or an asymmetry that the structure's symmetry forbids. Where it makes a site's atoms differ, the largest is given. An NQR line leaves out the hyperfine field of that order, which would split it."], "caution": "Some of these results are doubtful; see the notes after them.", "structure": {"cell": {"a": 5.659, "c": 5.117}, "sites": [["Ba", "2e", 0, 0.5, 0.5], ["Sr", "1a", 0, 0, 0], ["Mg", "1c", 0.5, 0.5, 0], ["O", "1b", 0, 0, 0.5]], "relaxed_in": "r²SCAN+rVV10", "starting_structure": "a calculated one from the Alexandria database"}, "values": {"sites": {"Ba": {"Vzz_1e21_V_per_m2": -10.5, "asymmetry": 0.27, "isotope": "137Ba", "quadrupole_coupling_size_MHz": 59.7, "highest_NQR_line_MHz": 30.2}, "Sr": {"Vzz_1e21_V_per_m2": -13.6, "asymmetry": 0.0, "isotope": "87Sr", "quadrupole_coupling_size_MHz": 101, "highest_NQR_line_MHz": 16.8}, "Mg": {"Vzz_1e21_V_per_m2": 0.85, "asymmetry": 0.0, "Vzz_axis": "along c", "isotope": "25Mg", "quadrupole_coupling_size_MHz": 4.11, "highest_NQR_line_MHz": 1.23}, "O": {"Vzz_1e21_V_per_m2": -0.79, "asymmetry": 0.0, "isotope": "17O", "quadrupole_coupling_size_MHz": 0.491, "highest_NQR_line_MHz": 0.147}}}, "ground_state": {"method": "r²SCAN+rVV10", "program": "dft", "energy_above_hull_meV_per_atom": 86, "magnetic_order": "antiferromagnetic"}, "notes_on_the_results": {"notes": ["At Ba, Sr and O, a coarser mesh of k-points may change the gradient by up to a quarter, or by 0.04 × 10²¹ V/m² where it is small.", "The remaining notes are on the crystal's structure and ground state.", "Only some starts reach its moments, and DFT often gives such a metal moments that the real one lacks, so this one's may not be real."]}, "run_times": {"this_property": ["r²SCAN+rVV10 single point with electric field gradients, 2 runs (10 atoms, spin-polarised): 47 s (576 k-points) and 49 s (1,210 k-points) on 16 vCPUs."]}}